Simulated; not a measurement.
{"material": "amorphous Al₂SiO₅", "defect": "H in place of O", "method": "These results are calculated by density functional theory, in the hybrid HSE06 unless a key names another functional. The film is modelled by 6 periodic cells, with no surface, which were chosen from 8 for a low energy, a wide gap and few dangling bonds. First the learned potential PET-MAD-S 1.6 quenched them from the melt at about 70 K/ps, with springs to keep hot anions from pairing. r²SCAN then aged each by keeping whichever of over 100 local disturbances lowered it, and r²SCAN+rVV10 relaxed it to zero stress. Plain r²SCAN then relaxed its atoms once more. Each site is a random O atom of a cell. The film only relaxes about the defect, and isn't melted or annealed with it, so an impurity that was there during growth may be bonded otherwise. Our plane-wave PAW DFT code relaxed each charge at fixed volume and spin, first in r²SCAN (500 eV) from distorted starts and from the neighbouring charges' structures, and then in HSE06 (450 eV) from the best of those, at the k-point (¼, ¼, ¼), with Γ too for the band edges. Spin–orbit coupling and zero-point motion are left out. Charged cells have Kumagai and Oba's correction, and vertical levels that of Gake et al., both in our own code, with the film's dielectric constants from perturbation theory in r²SCAN, at Γ in one to three of its cells.", "known_error": "In our tests, mostly on vacancies, H and main-group guests in oxides and nitrides, a site's thermodynamic level in HSE06 moved by 0.05 eV in VASP at the same structures (root mean square), by 0.2 in a cell four times as large, and by 0.2 with 60% more starts, which moved a mean of six sites by 0.1. Most hardly moved, and a few by 1 eV or more. Those starts moved HSE06's vertical levels by 0.4 eV, and formation energies in both HSE06 and r²SCAN by 0.2, apart from two sites in Si₃N₄. Where we compared them, HSE06's gaps of such cells lay from about 1.5 eV under measured ones (SiO₂ and AlN) to about 1 over (Nb₂O₅), so whether a level near an edge is in a real film's gap isn't settled.", "check_against_measurements": "In HSE06, eleven vertical levels in amorphous oxides were 0.9 eV from measured absorption, photoemission and detrapping energies (root mean square), which misses our bar of 0.6, though an absorption also has the attraction that these leave out. The error in a change was 1.2 eV, against 2.1 for predicting none. HSE06's thermodynamic levels in two silicate glasses failed against redox potentials in melts: under 80% of pairs were in order, and changes were worse than predicting none. A melt compensates each charge and these cells don't, and the errors follow the defect's charge, by about 1 eV for each unit.", "warnings": ["Some of these results are doubtful; see the notes after them."], "definitions": "A level is the Fermi level at which two relaxed charges are equal in energy, whatever barrier lies between them. A vertical level keeps the atoms of its first charge, and has no attraction between electron and hole. Each method's edges are its own highest filled and lowest empty levels of the same cell with nothing added. They can be tail states, and they and the film's own traps can lie on the miscoordinated atoms that a fast quench leaves. U is the level at which a charge gains an electron less that at which it loses one. It is given only at sites where every carrier is on or beside the defect, so its mean needn't be the difference of the mean levels. A carrier counts as spread if under about half of it lies in a sphere of 15 atoms' volume. So small a cell can't hold a shallow, hydrogen-like state. A state with no unpaired electron is spin-restricted. Each method has its own state of each charge, which is the lowest that it found, except that one with a spread carrier has to be 0.7 eV lower to count, and one with a carrier trapped elsewhere 0.5 eV. Charges that weren't tried can be lower, as the film itself can trap further carriers. A bond is any contact within 0.45 Å of the covalent radii's sum that no third atom bridges at over 80°. Formation energies have the Fermi level at the method's own valence edge, and exchange atoms with H₂ molecules and O₂ molecules. They leave out what the glass itself gained, where undoing the defect shows a gain.", "charges_tried": ["+1", "0", "−1"], "sites": 6, "levels": [{"charges": "+1/0", "above_valence_edge_in_hse06_ev": {"mean": 5.01, "standard_deviation": 0.35, "sites": 6}, "below_conduction_edge_in_hse06_ev": {"mean": 0.73, "standard_deviation": 0.29, "sites": 6}, "above_valence_edge_by_site_in_hse06_ev": [5.55, 4.73, 5.18, 5.16, 4.86, 4.57], "above_valence_edge_where_all_carriers_are_on_or_beside_the_defect_in_hse06_ev": {"mean": 4.94, "standard_deviation": 0.29, "sites": 4}, "above_valence_edge_in_r2scan_ev": {"mean": 4.1, "standard_deviation": 0.35, "sites": 6}, "notes_on_hse06": ["At 2 of the 6 sites a carrier lies mainly on the film's atoms beyond the defect's first neighbours at charge 0, in a trap that the film has anyway or that the defect made.", "At 1 of the 6 sites the spin changes on the atoms beside the H, and hardly on the H itself."]}, {"charges": "0/−1", "above_valence_edge_in_hse06_ev": {"mean": 4.14, "standard_deviation": 0.41, "sites": 6}, "below_conduction_edge_in_hse06_ev": {"mean": 1.6, "standard_deviation": 0.41, "sites": 6}, "above_valence_edge_by_site_in_hse06_ev": [4.4, 4.09, 4.39, 3.39, 4.52, 4.02], "above_valence_edge_where_all_carriers_are_on_or_beside_the_defect_in_hse06_ev": {"mean": 4.31, "standard_deviation": 0.26, "sites": 3}, "above_valence_edge_in_r2scan_ev": {"mean": 3.44, "standard_deviation": 0.26, "sites": 6}, "notes_on_hse06": ["At 2 of the 6 sites a carrier lies mainly on the film's atoms beyond the defect's first neighbours at charge 0 and −1, in a trap that the film has anyway or that the defect made.", "At 1 of the 6 sites a carrier lies mainly on the film's atoms beyond the defect's first neighbours at charge −1, in a trap that the film has anyway or that the defect made.", "At 1 of the 6 sites the spin changes on the atoms beside the H, and hardly on the H itself."]}, {"charges": "+1/−1", "above_valence_edge_in_hse06_ev": {"mean": 4.57, "standard_deviation": 0.29, "sites": 6}, "below_conduction_edge_in_hse06_ev": {"mean": 1.17, "standard_deviation": 0.25, "sites": 6}, "above_valence_edge_by_site_in_hse06_ev": [4.97, 4.41, 4.78, 4.28, 4.69, 4.3], "above_valence_edge_where_all_carriers_are_on_or_beside_the_defect_in_hse06_ev": {"mean": 4.59, "standard_deviation": 0.26, "sites": 3}, "above_valence_edge_in_r2scan_ev": {"mean": 3.77, "standard_deviation": 0.26, "sites": 6}, "notes_on_hse06": ["At 3 of the 6 sites a carrier lies mainly on the film's atoms beyond the defect's first neighbours at charge −1, in a trap that the film has anyway or that the defect made."]}], "vertical_levels": [{"from_charge": "0", "to_charge": "+1", "above_valence_edge_in_hse06_ev": {"mean": 2.23, "standard_deviation": 0.21, "sites": 4}, "below_conduction_edge_in_hse06_ev": {"mean": 3.5, "standard_deviation": 0.17, "sites": 4}, "above_valence_edge_by_site_in_hse06_ev": [null, null, 2.43, 2.05, 2.38, 2.04], "notes_on_hse06": ["At 2 of the 6 sites there is no value, as a carrier lay away from the defect, the orbital nearest the gap wasn't the defect's, the changed state wasn't found on it, or a calculation failed. The mean leaves such sites out."]}, {"from_charge": "0", "to_charge": "−1", "above_valence_edge_in_hse06_ev": {"mean": 6.22, "standard_deviation": 0.31, "sites": 3}, "below_conduction_edge_in_hse06_ev": {"mean": -0.47, "standard_deviation": 0.14, "sites": 3}, "above_valence_edge_by_site_in_hse06_ev": [null, null, 6.51, 6.25, null, 5.89], "notes_on_hse06": ["At 3 of the 6 sites there is no value, as a carrier lay away from the defect, the orbital nearest the gap wasn't the defect's, the changed state wasn't found on it, or a calculation failed. The mean leaves such sites out.", "At 3 of the 6 sites it lies within the conduction band."]}, {"from_charge": "−1", "to_charge": "0", "above_valence_edge_in_hse06_ev": {"mean": 1.22, "standard_deviation": 0.11, "sites": 2}, "below_conduction_edge_in_hse06_ev": {"mean": 4.52, "standard_deviation": 0.34, "sites": 2}, "above_valence_edge_by_site_in_hse06_ev": [null, null, 1.14, null, null, 1.3], "notes_on_hse06": ["At 4 of the 6 sites there is no value, as a carrier lay away from the defect, the orbital nearest the gap wasn't the defect's, the changed state wasn't found on it, or a calculation failed. The mean leaves such sites out."]}], "u_by_charge_in_hse06_ev": {"0": {"mean": -0.56, "standard_deviation": 0.23, "sites": 3}}, "states_in_hse06": [{"charge": "+1", "sites_where_it_is_the_lowest_of_the_charges_tried_somewhere_in_the_gap": 6, "sites_by_unpaired_electrons": {"0": 6}, "bonds_of_the_added_H": {"Al": {"mean_number": 0.8, "mean_length_angstrom": 1.72}, "Si": {"mean_number": 0.7, "mean_length_angstrom": 1.51}}, "formation_energy_in_hse06_ev": {"mean": 1.79, "standard_deviation": 0.66, "sites": 6}, "formation_energy_in_r2scan_ev": {"mean": 2.81, "standard_deviation": 0.63, "sites": 6}}, {"charge": "0", "sites_by_where_its_carriers_lie": {"on or beside the defect": 4, "some trapped elsewhere in the film": 2}, "sites_where_it_is_the_lowest_of_the_charges_tried_somewhere_in_the_gap": 0, "sites_by_unpaired_electrons": {"1": 6}, "sites_by_element_with_most_spin": {"Al": 4, "Si": 2}, "the_guests_spin_and_bonds_are_of": "the 4 of these sites with no carrier elsewhere", "spin_on_the_added_H_where_the_state_has_unpaired_electrons": {"mean": 0.15, "standard_deviation": 0.1, "sites": 4}, "bonds_of_the_added_H": {"Al": {"mean_number": 0.8, "mean_length_angstrom": 1.75}, "Si": {"mean_number": 0.5, "mean_length_angstrom": 1.48}}, "formation_energy_in_hse06_ev": {"mean": 6.8, "standard_deviation": 0.52, "sites": 6}, "formation_energy_in_r2scan_ev": {"mean": 6.91, "standard_deviation": 0.52, "sites": 6}}, {"charge": "−1", "sites_by_where_its_carriers_lie": {"some trapped elsewhere in the film": 3, "on or beside the defect": 3}, "sites_where_it_is_the_lowest_of_the_charges_tried_somewhere_in_the_gap": 6, "sites_by_unpaired_electrons": {"0": 6}, "the_guests_spin_and_bonds_are_of": "the 3 of these sites with no carrier elsewhere", "bonds_of_the_added_H": {"Si": {"mean_number": 0.7, "mean_length_angstrom": 1.48}, "Al": {"mean_number": 0.7, "mean_length_angstrom": 1.74}}, "formation_energy_in_hse06_ev": {"mean": 10.93, "standard_deviation": 0.67, "sites": 6}, "formation_energy_in_r2scan_ev": {"mean": 10.35, "standard_deviation": 0.56, "sites": 6}}], "film": {"cells": 6, "atoms_in_a_cell": {"Al": 28, "O": 70, "Si": 14}, "atoms_of_all_its_cells_by_number_of_bonds_in_r2scan": {"Al": {"4": 94, "5": 68, "6": 6}, "O": {"2": 172, "3": 244, "4": 4}, "Si": {"4": 80, "5": 4}}, "density_in_r2scan_rvv10_g_per_cm3": 2.79, "static_dielectric_constant_in_r2scan": 6.5, "electronic_dielectric_constant_in_r2scan": 2.54, "gap_in_hse06_ev": 5.74, "gap_in_r2scan_ev": 4.6, "cells_found_to_trap_one_hole_stably_with_nothing_added_in_hse06": "6 of 6", "level_of_that_hole_above_valence_edge_in_hse06_ev": {"mean": 0.53, "standard_deviation": 0.25, "sites": 6}, "cells_found_to_trap_one_electron_stably_with_nothing_added_in_hse06": "3 of 6"}, "notes_on_the_results": {"warnings": ["HSE06 often shares a hole between two O in silica, as at five of our six sites of Al there, where spin resonance finds it on one."]}, "run_times": ["a batch of r²SCAN relaxations in our DFT code, 89 runs (112 atoms): 14 to 589 s each on 16 vCPUs (AMD EPYC, Intel Xeon).", "a batch of r²SCAN single points in our DFT code, 6 runs (112 atoms): 9 to 12 s each on 16 vCPUs (AMD EPYC).", "a batch of HSE06 relaxations in our DFT code, 33 runs (2 to 112 atoms): 13 to 962 s each on 16 vCPUs (AMD EPYC).", "a batch of HSE06 single points in our DFT code, 10 runs (112 atoms): 20 to 271 s each on 16 vCPUs (AMD EPYC)."]}